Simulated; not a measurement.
{"formula": "CaCoPdSi2", "space_group": "I-4m2", "property": "relaxed structure and formation energy", "method": {"name": "r²SCAN", "program": "dft", "known_error": "On magnetic metals in our tests, it missed measured formation enthalpies by 0.08 eV per atom and volumes by 2% on average. Its competing phases and elements may have used any of our builds. Put on one zero, their energies agreed within 0.13 meV per atom in nine of ten, but about one magnetic run in fifty ended in another state."}, "notes": ["A learned potential took the relaxation's first steps, and DFT finished it. No distortion of lower symmetry was looked for, except any that an order of spins or orbitals brings, so the crystal may be unstable against one.", "The hull is built from a list of measured and predicted phases of these elements, in the same method. Most of those were relaxed by a learned potential and then loosely by DFT, which in a few left the potential's cell as it was.", "In our tests the cohesive energies of 22 transition metals missed by 0.4 eV per atom on average, and a compound carries its elements' errors in proportion.", "The states at the Fermi level are averaged over about 0.1 eV.", "Our list of phases has no other structure of this formula, so none was compared.", "r²SCAN puts the magnetic metals Cr, Fe and Co too low in energy beside many of their compounds, so one that has been made can seem unstable, most of all where that element is among its competing phases. In our tests, the formation energies of CoSb, Co₂P, Zr₂Co, HfCo₂, FeGe, FeSi and Cr₃Si lay about 0.1 to 0.2 eV per atom above measured ones, but those of Pt's alloys with Cr or Fe (CrPt₃, FePt, FePt₃ and Fe₃Pt) lay about as far below.", "r²SCAN can give a metal moments that are too large, or that the real one lacks, and can choose the wrong order."], "structure": {"cell": {"a": 4.059, "c": 9.884}, "sites": [["Ca", "2a", 0, 0, 0], ["Co", "2c", 0, 0.5, 0.25], ["Pd", "2d", 0, 0.5, 0.75], ["Si", "4e", 0, 0, 0.3746]], "relaxed_in": "r²SCAN", "before_relaxation": {"source": "a calculated one from the Open Quantum Materials Database", "space_group": "I-4m2", "cell": {"a": 4.026, "c": 10.009}, "sites": [["Ca", "2a", 0, 0, 0], ["Co", "2c", 0, 0.5, 0.25], ["Pd", "2d", 0, 0.5, 0.75], ["Si", "4e", 0, 0, 0.3773]]}}, "values": {"formation_energy_eV_per_atom": -0.647, "energy_above_hull_meV_per_atom": 46, "cohesive_energy_eV_per_atom": 4.7, "band_gap_eV": 0.0, "states_at_fermi_level_per_eV_per_atom": 0.39, "unenhanced_sommerfeld_coefficient_mJ_per_K2_per_mol_of_atoms": 0.91, "density_g_per_cm3": 5.34, "volume_Å3_per_atom": 16.28, "magnetic_order": "antiferromagnetic", "kind_of_order_is_decided_in_this_method": true, "net_moment_μB_per_formula_unit": 0.0, "dimensions_of_bonding": 3, "is_polar": false, "nearest_neighbours_Å": {"Co–Si": 2.37, "Pd–Si": 2.37, "Ca–Si": 3.13}, "neighbours": {"Ca": "8 Si at 3.13 Å, 4 Co at 3.20 Å and 4 Pd at 3.20 Å [2 more Si at 3.70 Å]", "Co": "4 Si at 2.37 Å, 4 Pd at 2.87 Å and 4 Ca at 3.20 Å", "Pd": "4 Si at 2.37 Å, 4 Co at 2.87 Å and 4 Ca at 3.20 Å", "Si": "2 Co at 2.37 Å, 2 Pd at 2.37 Å, 1 Si at 2.48 Å and 4 Ca at 3.13 Å [1 more Ca at 3.70 Å]"}, "lowest_mixture_of_other_formulas": [{"formula": "Ca5Pd6Si6", "space_group": "Im-3m", "share_of_atoms": 0.567, "formation_energy_eV_per_atom": -0.836, "structure_is_by_analogy": true}, {"formula": "CoSi", "space_group": "P2_13", "share_of_atoms": 0.267, "formation_energy_eV_per_atom": -0.479, "structure_is_from": "the Materials Project"}, {"formula": "CaCo2Si2", "space_group": "I4/mmm", "share_of_atoms": 0.167, "formation_energy_eV_per_atom": -0.547, "structure_is_from": "the Materials Project"}], "energy_above_that_mixture_meV_per_atom": 46}, "notes_on_the_results": {"notes": ["The formation energy is relative to fcc Ca, ferromagnetic fcc Co (lower in r²SCAN than its usual form), fcc Pd (ferromagnetic in r²SCAN, unlike the real metal; the moments lower that metal by about 10 meV per Pd atom) and diamond Si."]}, "run_times": {"relaxation_and_ground_state": ["The learned potential PET-OMat, first guess at the structure, which DFT may not use (5 atoms): 11 s on 4 vCPUs (Intel Xeon).", "r²SCAN single point, 6 runs: from 8 s (5 atoms, 512 k-points, light settings) to 38 s (5 atoms, 1,125 k-points, spin-polarised) on 4 vCPUs (AMD EPYC), summing to 1.9 min.", "r²SCAN single point, 2 runs (10 atoms, spin-polarised): 12 s (256 k-points, light settings) and 19 s (576 k-points) on 16 vCPUs (AMD EPYC).", "r²SCAN relaxation (5 atoms, 512 k-points, spin-polarised, 6 steps): 22 s on 4 vCPUs (AMD EPYC).", "r²SCAN relaxation, 3 runs (spin-polarised): from 14 s (5 atoms, 1,125 k-points, 5 steps) to 26 s (10 atoms, 576 k-points, 4 steps) on 16 vCPUs (AMD EPYC), summing to 56 s.", "r²SCAN single point with band energies (10 atoms, 576 k-points, bands at 240 k-points, spin-polarised): 46 s on 16 vCPUs (AMD EPYC).", "Together these used 45 vCPU-minutes."]}}